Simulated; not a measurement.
{"formula": "Si", "space_group": "Pm-3n", "property": "band gap", "method": {"name": "HSE06, without phonons or spin–orbit coupling, but for the values that name the coupling", "program": "dft", "known_error": "In our tests on 150 semiconductors to which it gave 1 to 4 eV, HSE06 missed the measured gap by 0.3 eV on average, and was up to about 1 eV too narrow in ionic ones."}, "notes": ["HSE06's band edges were sought on its k-mesh, at points where the ground state's bands lie at or near their edges, and where its own levels pointed to a narrower gap. So a place that symmetry doesn't fix is usually taken from those bands, and is only rough.", "Coordinates of k are in the reciprocal axes of the conventional cell."], "caution": "The crystal's structure or ground state is in some doubt; see the notes after the results.", "values": {"band_gap_eV": 1.89, "gap_type": "direct", "valence_top_at": "near k = (0.3, 0, 0)", "conduction_bottom_at": "near k = (0.3, 0, 0)", "least_direct_gap_eV": 1.89, "band_gap_with_spin_orbit_eV": 1.89}, "measured": ["Measured on Si (diamond, Fd-3m): band gap 1.11 eV (298 K).", "Measured on Si (Fd-3m): band gap 1.11 eV (300 K).", "Measured on Si (cubic, Fd-3m): band gap 1.12 eV (298 K).", "Measured on Si (diamond, Fd-3m): smallest direct gap 3.4 eV (approximate).", "Measured on Si (phase not stated): smallest direct gap 3.4 eV (4.2 K, at the Γ point).", "Measured on Si (phase not stated): smallest direct gap 3.4 eV (4.2 K, at Γ point)."], "structure": {"cell": {"a": 10.188}, "sites": [["Si", "6c", 0.25, 0, 0.5], ["Si", "16i", 0.1837, 0.1837, 0.1837], ["Si", "24k", 0, 0.3079, 0.1172]], "relaxed_in": "r²SCAN", "starting_structure": "a calculated one from the Alexandria database"}, "ground_state": {"method": "r²SCAN", "program": "dft", "energy_above_hull_meV_per_atom": 93, "band_gap_eV": 1.42, "magnetic_order": "none"}, "notes_on_the_results": {"notes": ["Spin–orbit coupling doesn't change the gap in r²SCAN on this structure, and so is taken not to change HSE06's.", "The remaining notes are on the crystal's structure and ground state.", "Another structure of this formula, a measured one (COD 4104917) in space group Fd-3m, lies 93 meV per atom below the crystal."]}, "run_times": {"this_property": ["HSE06 single point with band energies (46 atoms, 3×3×3 k-mesh, bands at 5 k-points): 56 s on 32 vCPUs (AMD EPYC).", "r²SCAN+SOC single point with band energies (46 atoms, 3×3×3 k-mesh, with a search for the band edges over many further k-points): 32 s on 16 vCPUs (AMD EPYC).", "Together these used 38 vCPU-minutes.", "Of these, the runs added for a study of the band edges with spin–orbit coupling (methods run: r²SCAN+SOC) used 8.5 vCPU-minutes.", "A calculation may also rest on runs that weren't added for it."]}}